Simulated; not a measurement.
{"formula": "Ba2AgAu3", "space_group": "Fmmm", "property": "Mössbauer parameters", "of": {"nucleus": "197Au"}, "method": {"name": "r²SCAN", "program": "dft", "known_error": "Those of linear gold(I) were 11 to 38% too small, and those of square-planar gold(III) up to 1.9 mm/s off, most of all where the measured one is near zero."}, "notes": ["Spin–orbit coupling is left out, which can move the gradients at and beside Au. In our tests it moved some heavy elements' by next to nothing, and Bi's in Bi₂Se₃ by over half.", "The line was fitted to shifts from −1.47 to +2.45 mm/s, so one outside that range may be further off."], "structure": {"cell": {"a": 8.461, "b": 9.674, "c": 16.782}, "sites": [["Ba", "8f", 0.25, 0.25, 0.25], ["Ba", "8g", 0.2474, 0, 0], ["Ag", "8i", 0, 0, 0.3334], ["Au", "8i", 0, 0, 0.1683], ["Au", "16m", 0, 0.2473, 0.4162]], "relaxed_in": "r²SCAN", "starting_structure": "a calculated one from the Alexandria database"}, "values": {"sites": {"Au1": {"isomer_shift_mm_per_s": null, "quadrupole_splitting_mm_per_s": 2.55, "Vzz_1e21_V_per_m2": 24.0, "asymmetry": 0.05, "Vzz_axis": "along a"}, "Au2": {"isomer_shift_mm_per_s": null, "quadrupole_splitting_mm_per_s": 2.62, "Vzz_1e21_V_per_m2": 24.7, "asymmetry": 0.04, "Vzz_axis": "along a"}}}, "ground_state": {"method": "r²SCAN", "program": "dft", "energy_above_hull_meV_per_atom": 0, "magnetic_order": "none"}, "notes_on_the_results": {"notes": ["The parameters are for atoms at rest. Velocities are for the γ ray of 77.3 keV. The splitting has the sign of eQVzz, for the ground level's tabulated quadrupole moment Q of +547 mb (Stone, IAEA, INDC(NDS)-0833, 2021). A site's number counts its element's sites in the structure's order.", "At Au1 the isomer shift comes out as +5.61 mm/s.", "At Au2 the isomer shift comes out as +5.59 mm/s.", "By Löwdin's projections in the DFT code, Au1's d orbitals hold 9.76 electrons, and dxy + dx²−y² − (dxz + dyz)/2 − dz² is −0.01, with z along the axis of Vzz; Au2's d orbitals hold 9.76 electrons, and dxy + dx²−y² − (dxz + dyz)/2 − dz² is −0.01, with z along the axis of Vzz. These counts move charge from anions to cations, so they compare only between sites with like neighbours, and to about 0.03 electron. A positive imbalance makes Vzz more positive, but uneven p orbitals, which aren't counted, often outweigh it.", "The isomer shift is against a source in Pt, from the density at the nucleus by a straight line that is fitted to the measured shifts of 12 sites. It misses those by nearly a fifth of their range, so the shift isn't given as a value."]}, "run_times": {"this_property": ["r²SCAN single point with electric field gradients (12 atoms, 600 k-points): 80 s on 4 vCPUs (Intel Xeon).", "r²SCAN single point with electric field gradients on a coarser k-mesh as a check (12 atoms, 252 k-points): 49 s on 4 vCPUs (Intel Xeon).", "r²SCAN single point (12 atoms, 252 k-points): 19 s on 16 vCPUs (AMD EPYC).", "Together these used 14 vCPU-minutes."]}}